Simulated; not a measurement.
{"formula": "C16H24AgKN4O12", "space_group": "I4/m", "property": "relaxed structure and formation energy", "method": {"name": "r²SCAN+rVV10", "program": "dft", "known_error": "On molecular and organic crystals with hydrogen in our tests, none with a Hubbard U, it put 14 formation energies 0.1 eV per atom below their measured enthalpies, and made volumes 5% too small, on average. Its competing phases and elements may have used one too. Put on one zero, their energies agreed within 0.13 meV per atom in nine of ten, but about one magnetic run in fifty ended in another state."}, "notes": ["A learned potential took the relaxation's first steps, and DFT finished it. No distortion of lower symmetry was looked for, except any that an order of spins or orbitals brings, so the crystal may be unstable against one.", "The hull is built from a list of measured and predicted phases of these elements, in the same method. Most of those were relaxed by a learned potential and then loosely by DFT, which in a few left the potential's cell as it was.", "In our tests the cohesive energies of 22 transition metals missed by 0.4 eV per atom on average, and a compound carries its elements' errors in proportion.", "The formation energy leaves out zero-point energy, which matters with so much hydrogen.", "An organic compound can lie far above the hull and still keep, since its bonds change only over high barriers.", "The groups are judged by their atoms' distances, and leave out bonds to metals.", "A label such as C1 counts that element's sites, in the structure's order.", "Our list of phases has no other structure of this formula, so none was compared.", "r²SCAN+rVV10 puts Cu's and Ag's filled d levels too high, so such a compound's gap is typically 0.6 to 1.1 eV too narrow, and can close."], "structure": {"cell": {"a": 11.242, "c": 8.331}, "sites": [["K", "2a", 0, 0, 0], ["Ag", "2b", 0, 0, 0.5], ["C", "16i", 0.0877, 0.2288, 0.3638], ["C", "16i", 0.1335, 0.3506, 0.4085], ["O", "8h", 0.1445, 0.3568, 0], ["O", "16i", 0.0735, 0.1898, 0.2275], ["N", "8h", 0.3337, 0.5641, 0], ["H", "16i", 0.0737, 0.4175, 0.3586], ["H", "16i", 0.1211, 0.3064, 0.0898], ["H", "16i", 0.1362, 0.7213, 0.1446]], "relaxed_in": "r²SCAN+rVV10", "before_relaxation": {"source": "a measured one from the Crystallography Open Database", "space_group": "I4/m", "cell": {"a": 11.554, "c": 8.42}, "sites": [["K", "2a", 0, 0, 0], ["Ag", "2b", 0, 0, 0.5], ["C", "16i", 0.0829, 0.2228, 0.3647], ["C", "16i", 0.1262, 0.3418, 0.4095], ["O", "8h", 0.1411, 0.3522, 0], ["O", "16i", 0.0696, 0.1858, 0.2304], ["N", "8h", 0.3382, 0.5605, 0], ["H", "16i", 0.0741, 0.4026, 0.3676], ["H", "16i", 0.1227, 0.3112, 0.08], ["H", "16i", 0.145, 0.7052, 0.1324]]}}, "values": {"formation_energy_eV_per_atom": -0.573, "energy_above_hull_meV_per_atom": 162, "cohesive_energy_eV_per_atom": 4.66, "band_gap_eV": 2.21, "gap_is_direct": true, "least_direct_gap_eV": 2.21, "density_g_per_cm3": 1.93, "volume_Å3_per_atom": 9.08, "magnetic_order": "none", "covalent_groups_of_non_metals_per_formula_unit": {"C4H4NO2": 4, "H2O": 4}, "dimensions_of_bonding": 1, "is_polar": false, "nearest_neighbours_Å": {"O–H": 0.98, "C–H": 1.09, "C–O": 1.23, "C–N": 1.36, "Ag–N": 2.0, "K–O": 2.97}, "neighbours": {"K": "8 O at 2.97 Å [KO₈ cube]", "Ag": "4 N at 2.00 Å [AgN₄ square]", "C1": "1 O at 1.23 Å, 1 N at 1.36 Å and 1 C at 1.51 Å", "C2": "2 H at 1.09 Å (108° apart) and 2 C at 1.51 and 1.52 Å (C–C–C 104°)", "O1": "2 H at 0.98 Å (100° apart)", "O2": "1 C at 1.23 Å and 1 K at 2.97 Å", "N": "2 C at 1.36 Å (113° apart) and 1 Ag at 2.00 Å", "H1 and H3": "1 C at 1.09 Å", "H2": "1 O at 0.98 Å, facing 1 O at 1.82 Å (O–H···O 169°)"}, "lowest_mixture_of_other_formulas": [{"formula": "(NH4)2CO3·H2O", "space_group": "Pnma", "share_of_atoms": 0.586, "formation_energy_eV_per_atom": -0.855, "structure_is_from": "OQMD"}, {"formula": "C", "share_of_atoms": 0.228}, {"formula": "H2O", "space_group": "R-3", "share_of_atoms": 0.071, "formation_energy_eV_per_atom": -1.067, "structure_is_from": "the Materials Project"}, {"formula": "KHCO3", "space_group": "P-1", "share_of_atoms": 0.052, "formation_energy_eV_per_atom": -1.664, "structure_is_from": "the Materials Project"}, {"formula": "K4(CO3)2·3H2O", "space_group": "C2/c", "share_of_atoms": 0.045, "formation_energy_eV_per_atom": -1.595, "structure_is_from": "the Materials Project"}, {"formula": "Ag", "share_of_atoms": 0.017}], "energy_above_that_mixture_meV_per_atom": 162}, "measured": ["Measured at 100 K: a = 11.554 Å and c = 8.420 Å (Larsen et al., Chemical Science, 2024; COD 1572719). The relaxed volume is 6.3% smaller. In the measured cell, the relaxed fractional coordinates put every atom but H within 0.14 Å of its measured place, and every H within 0.24 Å. A measured place of H is often rough, above all where it was found with X-rays, which hardly see H and put it too near the atom that it is bonded to.", "Measured: volume 9.69 Å³/atom (100 K, diffraction)."], "notes_on_the_results": {"notes": ["Its volume ends 6% smaller than in the measured structure from which it began. The calculation leaves out thermal and zero-point expansion.", "The strongest bonds, judged by their lengths, form chains and separate H₂O groups, and the shortest contact between those is O–H at 1.82 Å. Between atoms other than H it is O–O at 2.78 Å.", "The formation energy is relative to bcc K, fcc Ag, graphite, O₂ molecules, N₂ molecules and H₂ molecules.", "The relaxed crystal is itself among the listed phases, and the Materials Project or the COD lists a sample in its space group.", "No moments survive from a start with parallel spins.", "The band gap is direct, at the zone-boundary point k = (1, 0, 0). Here k is in the reciprocal axes of the conventional cell."]}, "run_times": {"relaxation_and_ground_state": ["The learned potential PET-MAD, first guess at the structure, which DFT may not use (58 atoms): 18 s on 4 vCPUs (AMD EPYC).", "r²SCAN+rVV10 single point (58 atoms, 3×3×3 k-mesh, spin-polarised): 13 s on 16 vCPUs (AMD EPYC).", "r²SCAN+rVV10 relaxation, 2 runs (58 atoms): 16 s (96 k-points, 2 steps) and 25 s (3×3×3 k-mesh, 11 steps) on 16 vCPUs (AMD EPYC).", "r²SCAN+rVV10 single point with band energies, 2 runs (58 atoms, 3×3×3 k-mesh): 9 s (bands at 3 k-points) and 11 s (bands at 27 k-points) on 16 vCPUs (AMD EPYC).", "Together these used 21 vCPU-minutes."]}}